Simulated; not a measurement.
{"formula": "Zr2Mn4Fe3C3", "space_group": "C2/c", "property": "altermagnetism and spin splitting", "method": {"name": "r²SCAN", "program": "dft", "known_error": "Its classing of a given order agreed with a second analysis for all 137 antiferromagnets in our tests, so it is as sure as the calculated order and structure."}, "notes": ["The remaining notes are on the crystal's structure and ground state.", "r²SCAN puts the magnetic metals Cr, Fe and Co too low in energy beside many of their compounds, so one that has been made can seem unstable, most of all where that element is among its competing phases.", "r²SCAN can give a metal moments that are too large, or that the real one lacks, and can choose the wrong order."], "values": {"is_altermagnet": false, "largest_spin_moment_within_a_sphere_μB": 2.88, "best_other_order_less_best_altermagnet_meV_per_magnetic_atom": -72}, "structure": {"cell": {"a": 8.848, "b": 5.115, "c": 12.936, "beta": 103.34}, "sites": [["Zr", "8f", 0.0422, 0.0822, 0.881], ["Mn", "8f", 0.1097, 0.4102, 0.0789], ["Mn", "8f", 0.2267, 0.4195, 0.4211], ["Fe", "4e", 0, 0.4242, 0.25], ["Fe", "8f", 0.2463, 0.161, 0.2514], ["C", "4c", 0.25, 0.25, 0], ["C", "8f", 0.0871, 0.261, 0.5001]], "relaxed_in": "r²SCAN", "starting_structure": "a calculated one from the Open Quantum Materials Database"}, "ground_state": {"method": "r²SCAN", "program": "dft", "energy_above_hull_meV_per_atom": 131, "magnetic_order": "antiferromagnetic"}, "notes_on_the_results": {"notes": ["In the calculated order, spins are parallel out to 2.61 Å, and opposed in all of the Mn1–Mn1 pairs at 2.64 Å and in all of the Mn2–Mn2 pairs at 2.64 Å. An element's sites are numbered as they come in the structure. The real crystal's pattern can be another.", "It isn't an altermagnet, since an inversion takes one spin's atoms to the other's, which makes the two spins' bands the same at every k-point. Of the orders that were searched, the best altermagnet lies 72 meV per Mn or Fe atom higher. That compares the best order of each sort on the structure and k-points of the search's rougher runs, and so leaves out what each gains by relaxing."]}}